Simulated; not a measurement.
{"formula": "Ba2LaZn2TaO8", "space_group": "P4/mmm", "property": "effective masses", "method": {"name": "r²SCAN without spin–orbit coupling or phonons, as the bare bands' conductivity masses, averaged over each edge's carriers at 300 K", "program": "The DFT code and BoltzTraP2 26.3.1"}, "notes": ["A carrier's mass is the harmonic mean over directions.", "The distance to the next band is the least at one k-point, among the states within 0.1 eV of the edge.", "Values are capped at 50 mₑ. A heavier mass is only rough, and the interpolation's noise can make it far too light.", "The remaining notes are on the crystal's structure and ground state.", "The gap of an oxide of Zn, Cd, In or tetravalent Sn in r²SCAN is often half the real one."], "caution": "Some of these results are doubtful; see the notes after them.", "structure": {"cell": {"a": 4.037, "c": 11.829}, "sites": [["Ba", "2g", 0, 0, 0.3032], ["La", "1a", 0, 0, 0], ["Zn", "2h", 0.5, 0.5, 0.1579], ["Ta", "1d", 0.5, 0.5, 0.5], ["O", "2e", 0, 0.5, 0.5], ["O", "2h", 0.5, 0.5, 0.3351], ["O", "4i", 0, 0.5, 0.1316]], "relaxed_in": "r²SCAN", "starting_structure": "a calculated one from the Open Quantum Materials Database"}, "values": {"electron_mass_mₑ": 0.47, "electron_masses_by_direction_mₑ": {"in the ab plane": 0.31, "along c": "over 50"}, "electron_density_of_states_mass_mₑ": 1.1, "effective_density_of_conduction_states_at_300_K_per_cm3": 2.8e+19, "conduction_bottom_at": "Z", "distance_to_the_next_conduction_band_eV": 1.11, "hole_mass_mₑ": 0.85, "hole_masses_by_direction_mₑ": {"in the ab plane": 0.57, "along c": "over 50"}, "hole_density_of_states_mass_mₑ": 1.7, "effective_density_of_valence_states_at_300_K_per_cm3": 5.5e+19, "valence_top_at": "A", "distance_to_the_next_valence_band_eV": 0.06}, "ground_state": {"method": "r²SCAN", "program": "dft", "energy_above_hull_meV_per_atom": 30, "magnetic_order": "none"}, "notes_on_the_results": {"notes": ["Electrons, whose edge lies at Z: 0.31 mₑ in the ab plane and over 100000 along c, with a harmonic mean of 0.47. Their density-of-states mass, with all bands and valleys, is 1.08 mₑ. At the edge's own wavevector, the next band lies 1.32 eV higher. Among the states within 0.1 eV of the edge, that vertical distance falls to about 1.11 eV.", "Holes, whose edge lies at A: 0.57 mₑ in the ab plane and over 59000 along c, with a harmonic mean of 0.85. Their density-of-states mass, with all bands and valleys, is 1.68 mₑ. At the edge's own wavevector, the next band lies 0.07 eV lower. Among the states within 0.1 eV of the edge, that vertical distance falls to about 0.06 eV.", "HSE06 puts the conduction bottom at Γ, so the electrons' masses may differ from these.", "The gap of these bands, 0.27 eV, is well under HSE06's with spin–orbit coupling, 1.27, so their edges may be other states than the real ones, or have other shapes."], "on_the_method": {"known_error": "These bands' gap is far from HSE06's, which our tests don't cover, and a light band's mass can then be off by a factor of two or more."}}, "run_times": {"this_property": ["r²SCAN single point with band energies, 2 runs (14 atoms, 128 k-points): 16 s (bands at 2 k-points) and 19 s (bands at 40 k-points) on 4 vCPUs (AMD EPYC).", "r²SCAN single point with band energies, 5 runs (14 atoms, 128 k-points): from 9 s (bands at 140 k-points) to 16 s (bands at 320 k-points) on 16 vCPUs (AMD EPYC), summing to 64 s.", "BoltzTraP2, band interpolation and Boltzmann transport (14 atoms, 3 bands, 353 irreducible k-points): 10 s on 4 vCPUs (Intel Xeon).", "Together these used 20 vCPU-minutes."]}}